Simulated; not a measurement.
{"property": "charge levels of a point defect", "host": "zinc-blende GaAs", "formula": "GaAs", "space_group": "F-43m", "defect": "O on a site of As", "symbol": "O_As", "method": "The defects' values and the gaps are calculated by DFT, and not measured. The main ones are the hybrid HSE06's, with r²SCAN's beside them where those were obtained. The program is the DFT code, a plane-wave PAW code, at 420 eV, with one mean-value k-point in each supercell. In every functional the cell is held at r²SCAN's lattice, and the host's sites and the distances between them are r²SCAN's. At each charge r²SCAN relaxed many starts in the small cell (sites, bonds made or broken, spins and random moves), and the best of those in the main cell. HSE06 then relaxed the best few at the charges that might be stable, with further starts where a carrier might settle on one atom. In the main cell the lowest states' energies add r²SCAN's change from that k-point to a 2×2×2 mesh. Charged cells have Kumagai and Oba's correction (Phys. Rev. B 89, 195205), by our own code, with the static permittivity. Band edges are the perfect crystal's in the same functional, a hybrid's from a coarse mesh plus r²SCAN's change to a fine one, and they aren't shifted to the measured gap. As a check of the size, r²SCAN's lowest structures were relaxed again in the large cell. There is no spin–orbit coupling, dispersion term or vibrational energy. Each run's spin is collinear and fixed. Open shells with no net spin were tried only on dangling bonds in a covalent crystal, or where some moments had turned over by themselves. Holes on separate anions were mostly tried only with parallel spins, so their net spin is undecided.", "known_error": "Against 60 measured levels of pairs, most of them in Si and none a deep one in an oxide, this method's HSE06 missed by 0.09 eV on average and by at most 0.42, so close levels or spins may be in the wrong order, and 14 of the 60 came out metastable or at or beyond a band's edge. Against 18 measured binding energies HSE06 missed by 0.21 eV on average and by at most 0.74, nearly always binding too strongly. Other functionals' values weren't checked against measurements. Levels in wide-gap oxides and nitrides are probably less sure, since they move with the share of exact exchange. The large cell moved about 95% of r²SCAN's levels and bindings by 0.09 eV or less, though it tends to move a layered host's further. Searching 61 defects again, with three times the random moves, found a lower state in HSE06 for 5 of them, by 0.2 to 0.5 eV, and at 7 of 183 stable charges.", "definitions": "Each charge has the lowest sites, shape and spin that were found for it, so a level may join states on unlike sites. Levels are thermodynamic. Stable charges, structures and unlabelled values are HSE06's. A level at or just beyond an edge is of a localised state, and may lie inside the real gap, above all where HSE06's is too narrow. Another functional's values are for the same charges, from its own valence band, and may lie outside its own gap. They're left out where no such state was obtained in it, or its lowest isn't counted. A state isn't counted if a carrier has over 30% of its weight spread on the far half of the atoms, so shallow, hydrogen-like levels are missing, and such a donor or acceptor shows as charged across the gap. Nor is one in which the host breaks down at an extreme charge, by joining its anions with more holes than the parts bring or by further atoms leaving their sites, though most that have a milder charge's shape do count, as do most pairs with v_O at +2. Such states weren't searched in full. A state's energy is its cell's less the perfect cell's, with its electrons exchanged at the valence band's top and no reservoir for its atoms. Its nearest atoms are in Å from its middle. An atom's moment is the spin in its share of the cell, which can be a neighbour's dangling bond's. A small v is a vacancy.", "notes_with_values_in_HSE06_unless_they_name_another_method": ["Some of these results are doubtful; see the notes after them."], "band_gap_eV": {"HSE06": 1.35, "r2SCAN": 0.96}, "stable_charges_in_HSE06": [1, -1], "charge_transition_levels": [{"transition": "(+1/-1)", "above_valence_band_eV": {"HSE06": 0.97, "r2SCAN": 0.73, "r2SCAN_in_the_large_cell": 0.72}, "below_conduction_band_in_HSE06_eV": 0.38}], "levels_of_metastable_charges_between": [{"transition": "(+1/0)", "above_valence_band_eV": {"HSE06": 1.04, "r2SCAN": 0.76, "r2SCAN_in_the_large_cell": 0.76}, "below_conduction_band_in_HSE06_eV": 0.31}, {"transition": "(0/-1)", "above_valence_band_eV": {"HSE06": 0.9, "r2SCAN": 0.7, "r2SCAN_in_the_large_cell": 0.69}, "below_conduction_band_in_HSE06_eV": 0.44}], "states": [{"method": "HSE06, with r²SCAN's change to the finer mesh in its energy", "charge": 1, "stable_for_fermi_levels_eV": [0.0, 0.97], "net_spin_μB": 0, "structure": "One O lies 0.50 Å from a 4-fold site of As, with 3 Ga at 2.01 Å.", "energy_eV": {"HSE06": 4291.644}, "of_which_Kumagai_Oba_correction_eV": 0.04, "nearest_atoms": ["O 0.00 0.00 0.00", "Ga 1.01 -1.41 1.01", "Ga -1.41 1.01 1.01", "Ga 1.01 1.01 -1.42"], "next_state_found": {"method": "HSE06, with r²SCAN's change to the finer mesh in its energy", "higher_by_eV": {"HSE06": 0.24}, "net_spin_μB": 0, "structure": "One O lies on a 4-fold site of As, with 4 Ga at 2.17 to 2.22 Å."}}, {"method": "HSE06, with r²SCAN's change to the finer mesh in its energy", "charge": 0, "stable_for_fermi_levels_eV": null, "net_spin_μB": 1, "structure": "One O lies 0.61 Å from a 4-fold site of As, with 3 Ga at 1.99 to 2.00 Å. Its largest moments, in μB, are 0.39 on Ga.", "energy_eV": {"HSE06": 4292.684}, "of_which_Kumagai_Oba_correction_eV": 0}, {"method": "HSE06, with r²SCAN's change to the finer mesh in its energy", "charge": -1, "stable_for_fermi_levels_eV": [0.97, 1.35], "net_spin_μB": 0, "structure": "One Ga lies between the sites, with 1 O at 2.03 Å, 1 Ga at 2.58 Å and 3 As at 2.60 to 3.15 Å. One O lies 0.81 Å from a 4-fold site of As, with 3 Ga at 1.93 to 2.03 Å. A 4-fold site of Ga is empty, 1.17 Å from the Ga and 2.64 Å from the O. Those two atoms are 2.03 Å apart.", "energy_eV": {"HSE06": 4293.589}, "of_which_Kumagai_Oba_correction_eV": 0.132, "nearest_atoms": ["Ga -0.62 0.17 0.18", "O 1.37 0.48 0.48", "Ga 2.15 1.91 -0.54", "Ga 2.16 -0.54 1.91", "As 0.56 -1.89 -1.89", "As -2.05 0.77 -1.91", "As -2.05 -1.91 0.78", "Ga -0.96 1.98 1.98", "As 3.55 0.70 -2.12", "As 3.55 -2.12 0.70"], "next_state_found": {"method": "HSE06, with r²SCAN's change to the finer mesh in its energy", "higher_by_eV": {"HSE06": 0.23}, "net_spin_μB": 0, "structure": "One O lies 0.87 Å from a 4-fold site of As, with 3 Ga at 1.96 to 1.98 Å."}}], "search": {"charges_tried": [-3, -2, -1, 0, 1, 2, 3], "r2SCAN_relaxations_in_the_small_cell": 332, "r2SCAN_relaxations_in_the_main_cell": 35, "HSE06_relaxations": 10}, "host_crystal": {"lattice": "relaxed in r²SCAN", "primitive_cell_Å": ["2.8335 -2.8335 0.0000", "-2.8335 0.0000 -2.8333", "2.8335 2.8335 0.0000"], "atoms_Å": ["Ga 0.0000 0.0000 0.0000", "As 1.4167 -1.4167 -1.4167"], "static_permittivity_in_r2SCAN_xx_yy_zz": [13.6, 13.6, 13.6], "supercells": {"small": {"atoms": 64, "nearest_image_Å": 11.3}, "main": {"atoms": 216, "nearest_image_Å": 17.0, "matrix": [[3, 6, 3], [3, 0, 3], [3, 0, -3]], "k_point": [0.23, -0.23, -0.25]}, "large": {"atoms": 440, "nearest_image_Å": 23.7}}}, "notes_on_the_results": {"notes_with_values_in_HSE06_unless_they_name_another_method": ["O_As(-1) has more of the host's atoms off their sites than at +1, so its further carriers may be held by the rearranged host as much as by the defect."]}, "run_times": ["search of many r²SCAN relaxations, four at a time, in the small cell, 7 runs (64 atoms): 595 to 2,191 s each on 16 vCPUs (AMD EPYC).", "r²SCAN relaxation, in the main cell: 72 s on 32 vCPUs (AMD EPYC).", "r²SCAN relaxation, in the main cell, 35 runs: 6 to 22 s each on one H100.", "HSE06 band edges, in the primitive cell (2 atoms): 15 s on 32 vCPUs (AMD EPYC).", "r²SCAN band edges, in the primitive cell, 2 runs (2 atoms): 6 to 25 s each on 32 vCPUs (AMD EPYC).", "HSE06 relaxation, in the main cell, 11 runs: 16 to 59 s each on one H100.", "r²SCAN single point, in the main cell on 2×2×2 k-points: 273 s on 32 vCPUs (AMD EPYC).", "r²SCAN single point, in the main cell on 2×2×2 k-points, 15 runs: 10 to 20 s each on one H100.", "r²SCAN single point, in the main cell, 6 runs: 5 to 8 s each on one H100.", "r²SCAN relaxation, in the large cell, 4 runs: 14 to 30 s each on one H100."]}